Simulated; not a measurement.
{"formula": "C6H7N3O2", "space_group": "P2_1/c", "property": "effective masses", "method": {"name": "r²SCAN+rVV10 without spin–orbit coupling or phonons, as the bare bands' conductivity masses, averaged over each edge's carriers at 300 K", "program": "The DFT code and BoltzTraP2 26.3.1"}, "notes": ["A carrier's mass is the harmonic mean over directions.", "The distance to the next band is the least at one k-point, among the states within 0.1 eV of the edge.", "A density-of-states mass gives the effective density of states at 300 K, and can lie under the conductivity mass where a band isn't parabolic.", "Coordinates of k are in the reciprocal axes of the conventional cell.", "The remaining notes are on the crystal's structure and ground state.", "In a crystal of molecules, the gap in r²SCAN+rVV10 was typically 35 to 45% narrower than by G₀W₀ in our tests."], "values": {"electron_mass_mₑ": 16, "electron_masses_by_direction_mₑ": {"at 32° from [101]": 11, "along b": 16, "at 24° from [10−1]": 33}, "electron_density_of_states_mass_mₑ": 12, "effective_density_of_conduction_states_at_300_K_per_cm3": 1.1e+21, "conduction_bottom_at": "Γ", "distance_to_the_next_conduction_band_eV": 0.0, "hole_mass_mₑ": 3.7, "hole_masses_by_direction_mₑ": {"at 4° from a": 1.7, "along b": 5.5, "at 4° from the normal to the ab plane": 22}, "hole_density_of_states_mass_mₑ": 5.7, "effective_density_of_valence_states_at_300_K_per_cm3": 3.4e+20, "valence_top_at": "near k = (0.44, 0, −0.73)", "distance_to_the_next_valence_band_eV": 0.0}, "structure": {"cell": {"a": 4.447, "b": 10.563, "c": 14.013, "beta": 104.45}, "sites": [["C", "4e", 0.0059, 0.0271, 0.329], ["C", "4e", 0.0132, 0.0643, 0.232], ["C", "4e", 0.1953, 0.0865, 0.4078], ["C", "4e", 0.2233, 0.1566, 0.219], ["C", "4e", 0.4008, 0.1834, 0.3954], ["C", "4e", 0.4224, 0.2176, 0.2984], ["H", "4e", 0.1532, 0.0465, 0.6608], ["H", "4e", 0.2055, 0.5506, 0.4132], ["H", "4e", 0.193, 0.0617, 0.4824], ["H", "4e", 0.2317, 0.1831, 0.145], ["H", "4e", 0.3594, 0.0421, 0.8352], ["H", "4e", 0.2069, 0.6626, 0.6637], ["H", "4e", 0.3496, 0.69, 0.7885], ["O", "4e", 0.2431, 0.6679, 0.5274], ["O", "4e", 0.4495, 0.708, 0.9374], ["N", "4e", 0.1763, 0.507, 0.3469], ["N", "4e", 0.3842, 0.6911, 0.7198], ["N", "4e", 0.4238, 0.7572, 0.5199]], "relaxed_in": "r²SCAN+rVV10", "starting_structure": "a measured one from the Crystallography Open Database"}, "ground_state": {"method": "r²SCAN+rVV10", "program": "dft", "energy_above_hull_meV_per_atom": 319, "magnetic_order": "none"}, "notes_on_the_results": {"on_the_method": {"known_error": "We have no test on crystals of molecules or on bands as narrow as its electrons' and holes', whose masses depend strongly on the functional, and whose real carriers often hop as small polarons."}}, "run_times": {"this_property": ["r²SCAN+rVV10 single point with band energies, 7 runs (72 atoms, 20 k-points): from 12 s (bands at 1 k-point) to 1.9 min (bands at 320 k-points) on 16 vCPUs, summing to 7.1 min.", "BoltzTraP2, band interpolation and Boltzmann transport (72 atoms, 12 bands, 664 irreducible k-points): 18 s on 4 vCPUs (AMD EPYC).", "Together these used 1.9 vCPU-hours."]}}